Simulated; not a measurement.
{"step": "SiHN(CH3)2* → SiN(CH3)2* + H*", "face": "CoSi₂(110)", "about": "Part of a network of reactions for the thermal atomic layer deposition of CoSi2 on itself. The slab was cut from the crystal at rev-vdW-DF2's lattice (a = 5.349 Å), and is 7.6 Å thick, with its lowest 60% of atoms held and Co and Si outermost. In rev-vdW-DF2 its surface energy is 16% above that of the lowest face that was tried, (111), at chemical potentials midway between those of the film's equilibria with its two neighbouring solids. In rev-vdW-DF2's tests of this slab with Cl, CO and an adatom, a finer k-mesh than the energies' moved an energy of adsorption by up to 0.03 eV (1.8%), a wider cell (where the site was the same) by 0.02 eV (1.3%), and more held layers by 0.03 eV (1.8%), where the percentages are of those energies' mean size.", "method": "Plane-wave PAW DFT in our DFT code. rev-vdW-DF2 made the structures and vibrations, from starts that learned potentials proposed, and r²SCAN+rVV10, optB88-vdW and RPBE are single points on those structures. optB88-vdW is close kin to rev-vdW-DF2, so their agreement shows little, and RPBE has no dispersion, so it binds large fragments too weakly. A star marks what is adsorbed. Each fragment is alone in its cell on a clean face, where a film that grows is crowded and rough. Energies are electronic, with no zero-point energy unless they say so. The slab is Co30Si60, with its lowest 54 atoms held, in a cell of 1.21 nm² by 25 Å, with a dipole correction. Its k-mesh is 2×2 shifted for structures and 3×3 shifted for energies, which are extrapolated from a Gaussian smearing of 0.2 eV. Each energy had a search for lower electronic states. rev-vdW-DF2's also tested for a magnet, and the other methods have spin only where it found one. Wavenumbers are with the slab held still, so by the reduced mass the stretch of a bond to one of its atoms is too low, by up to about half where that atom is much the lighter. Reactants and products are each at their lowest found, and apart, from runs that aren't among those timed here. Atoms count as bonded within 1.22 times the sum of their covalent radii plus 0.1 Å, and hollows of different stacking aren't told apart.", "search": "The learned potential PET-MAD began 18 scans and 40 guesses with the bonds half made, and refined the lowest, which it also tried at 24 other places. Another learned potential climbed from 32 copies of the lowest tops. DFT tried 2 of the lowest paths, and a lower one may exist. Moves between sites and conformers are taken to be faster than the step. One calculator jumped between all these structures, which is the likely cause of any warning on its trajectory's energy.", "known_errors": ["Against 15 barriers of small molecules on Ru, Rh, Ir and NiAl, derived from measurements (three are those of functionals that match molecular beams, one of them RPBE), the mean absolute error was 0.41 eV (46% of the mean size) in rev-vdW-DF2, 0.50 (55%) in r²SCAN+rVV10, 0.35 (39%) in optB88-vdW and 0.16 (18%) in RPBE. On average rev-vdW-DF2 put the 7 from the gas 0.56 eV (77%) too low, the 5 splittings on the surface 0.29 eV (31%) too low and the 3 recombinations 0.28 eV (22%) too high. In rev-vdW-DF2, 29 differences between them of over 0.2 eV (0.87 on average) were 58% off, and 86% had the right sign. So rev-vdW-DF2 missed our pass mark (0.2 eV and 25%, with differences under 50% off and 85% right in sign). RPBE met it. Trends between faces are barely tested. No measured case had a halogen, a precursor or a large ligand, or was on Mo or a silicide.", "A random 162 steps were searched again on PET-MAD alone, about three times as hard and from another seed. In rev-vdW-DF2 its top was over 0.1 eV lower (about 14% of a typical barrier) in 24, and that much higher in 11. Only 10 of the lower ones were converged saddles that lead to the products, and those were at most 0.5 eV lower.", "As a test of the program alone, VASP made r²SCAN+rVV10 single points on the same structures for 1099 steps of smaller fragments without spin. Its barriers differed from our DFT code's by a mean 0.004 eV (0.6% of their mean size), and by at most 0.03."], "outcome": "The top is a saddle that was converged on DFT's forces, with a negative curvature along its mode. DFT relaxations from its two sides gave the structures before and after it. Those could stop at 0.05 eV/Å, so either may be a shelf and no true minimum.", "top_above_the_reactants_eV": {"rev-vdW-DF2": 0.18, "r²SCAN+rVV10": 0.03, "optB88-vdW": 0.25, "RPBE": 0.08, "range": "0.22 eV, 163% of their mean size (0.22 eV without RPBE)"}, "reaction_energy_eV": {"rev-vdW-DF2": -0.36, "r²SCAN+rVV10": -0.58, "optB88-vdW": -0.2, "RPBE": -0.34, "range": "0.38 eV, 103% of their mean size (0.38 eV without RPBE)", "signs": "agree"}, "rates": {"about": "By transition-state theory, at kT/h over the highest in free energy of the top and the two sides, with no tunnelling, diffusion or count of equivalent paths. Where two fragments meet, a constant is per site, and is to be multiplied by both coverages. The adsorbate's atoms vibrate harmonically on a rigid slab, with imaginary modes and those under 50 cm⁻¹ raised to that, which understates the entropy of what is loosely bound.", "°C": [200, 300, 400], "forward": {"rev-vdW-DF2_zero_point_change_to_the_top_eV": -0.07, "rev-vdW-DF2_prefactor_over_the_top_at_300_°C_per_s": "7.4e+12", "log10_rate_constant_per_s": {"rev-vdW-DF2": [11.6, 11.8, 12.0], "r²SCAN+rVV10": [13.0, 13.1, 13.1], "optB88-vdW": [10.8, 11.2, 11.5], "RPBE": [12.7, 12.8, 12.8], "range": [2.2, 1.9, 1.6], "range_without_RPBE": [2.2, 1.9, 1.6]}}, "backward": {"rev-vdW-DF2_zero_point_change_to_the_top_eV": -0.01, "rev-vdW-DF2_prefactor_over_the_top_at_300_°C_per_s": "4.5e+12", "log10_rate_constant_per_s": {"rev-vdW-DF2": [7.0, 8.0, 8.7], "r²SCAN+rVV10": [6.0, 7.3, 8.1], "optB88-vdW": [7.9, 8.8, 9.4], "RPBE": [8.3, 9.1, 9.6], "range": [2.3, 1.8, 1.5], "range_without_RPBE": [1.9, 1.5, 1.3]}}}, "in_rev-vdW-DF2": {"apart": {"SiHN(CH3)2*": "Si to 1 Co and 2 Si", "SiN(CH3)2*": "Si to 2 Co and 4 Si", "H*": "H to 1 Co and 1 Si"}, "along_the_path": {"before": {"eV_against_the_top_on_the_structures_mesh": -0.06, "parting_Si10–H11_Å": 1.77, "bonded": "Si to 2 Co and 2 Si; H to 1 Co"}, "top": {"eV_against_the_top_on_the_structures_mesh": 0.0, "parting_Si10–H11_Å": 2.28, "bonded": "Si to 2 Co and 2 Si; H to 1 Co"}, "after": {"eV_against_the_top_on_the_structures_mesh": -0.12, "parting_Si10–H11_Å": 2.87, "bonded": "Si to 2 Co and 2 Si; H to 1 Co and 1 Si"}}, "at_the_top": {"bonds_to_the_slab_Å": {"Si10–Co(s)": [2.28, 2.39], "Si10–Si(s)": [2.29, 2.3], "H11–Co(s)": [1.52]}, "own_bonds_Å": {"C1–N5": 1.46, "N5–C6": 1.46, "N5–Si10": 1.7}, "bader_charge_e": 0.27, "bader_charges_e": {"C1": 0.35, "N5": -1.47, "C6": 0.34, "Si10": 1.15}, "work_function_eV": {"clean": 5.09, "with_it": 4.31}, "d_band_centre_of_the_bonded_atoms_when_clean_eV": -1.17, "largest_move_of_a_slab_atom_Å": 0.27, "wavenumbers_cm-1": "358i 40 53 70 133 182 196 208 255 304 331 388 406 707 986 1051 1078 1124 1157 1278 1396 1420 1424 1434 1445 1468 1846 2897 2900 2941 2949 3006 3024", "structure_Å": "C1 0.00 0.00 4.17; H2 -0.80 -0.41 4.80; H3 -0.42 0.82 3.57; H4 0.78 0.42 4.83; N5 0.55 -1.04 3.31; C6 1.10 -2.19 4.03; H7 1.92 -1.87 4.69; H8 0.32 -2.67 4.64; H9 1.49 -2.93 3.31; Si10 0.54 -0.99 1.61; H11 0.29 1.27 1.51; Co(s) 1.16 -2.73 0.09; Co(s) -0.02 0.68 0.16; Si(s) 2.08 -0.55 -0.03; Si(s) -0.94 -1.57 -0.04"}}, "run_times": ["a search for a fragment's poses with the learned potential PET-MAD (101 atoms): 734 s on 16 vCPUs (AMD EPYC).", "a search for a step's saddles with the learned potential PET-MAD (101 atoms): 1,333 s on 16 vCPUs (AMD EPYC).", "rev-vdW-DF2 search for a saddle and its ends in our DFT code, with the learned potential PET-MAD choosing the steps (101 atoms): 753 s on 16 vCPUs (AMD EPYC).", "rev-vdW-DF2 relaxation of a slab in our DFT code (90 atoms): 25 s on 16 vCPUs (AMD EPYC).", "rev-vdW-DF2 single point on a slab in our DFT code, with a search for lower electronic states, 3 runs (90 to 101 atoms): 59 to 470 s each on 16 vCPUs (AMD EPYC, Intel Xeon).", "r²SCAN+rVV10 single point on a slab in our DFT code, with a search for lower electronic states, 2 runs (90 to 101 atoms): 132 to 456 s each on 16 vCPUs (AMD EPYC, Intel Xeon).", "optB88-vdW single point on a slab in our DFT code, with a search for lower electronic states, 2 runs (90 to 101 atoms): 79 to 154 s each on 16 vCPUs (Intel Xeon).", "RPBE single point on a slab in our DFT code, with a search for lower electronic states, 2 runs (90 to 101 atoms): 38 to 39 s each on 16 vCPUs (AMD EPYC).", "searches for saddles and their ends with a learned potential, and not DFT (101 atoms): 43 s on one shared H100.", "rev-vdW-DF2 force constants of an adsorbate by finite differences in our DFT code, 2 runs (101 atoms): 788 to 911 s each on 16 vCPUs (Intel Xeon)."]}